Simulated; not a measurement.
{"formula": "Sr4Ca3Ir2", "space_group": "C2/m", "property": "Mössbauer parameters", "of": {"nucleus": "193Ir"}, "method": {"name": "r²SCAN", "program": "our DFT code", "known_error": "In our tests its isomer shifts missed 7 measured ones by 0.12 mm/s on average, of a range of 2.5, but none was in an alloy."}, "notes": ["The parameters are for atoms at rest. They are calculated with harder PAW data than usual. Velocities are for the γ ray of 73 keV. The splitting has the sign of eQVzz, for the ground level's tabulated quadrupole moment Q of +751 mb (Stone, IAEA, INDC(NDS)-0833, 2021).", "The isomer shift is against Ir metal, from the density at the nucleus by a straight line that is fitted to the measured shifts of 7 sites. So few sites make the known error itself unsure, and five of them are complex ions, which we calculated in salts of our own choice. We have compared this nucleus's splitting with measurement in only one oxide, where they agreed.", "Spin–orbit coupling is left out, which can move the gradients at and beside Ir. In our tests it moved some heavy elements' by next to nothing, and Bi's in Bi₂Se₃ by over half.", "In our repeats, our DFT code's and VASP's largest splittings of this nucleus differed by over a quarter in 8 of 34 crystals."], "values": {"sites": {"Ir": {"isomer_shift_mm_per_s": 2.01}}}, "structure": {"cell": {"a": 17.763, "b": 4.332, "c": 9.253, "beta": 115.14}, "sites": [["Sr", "4i", 0.2277, 0, 0.1392], ["Sr", "4i", 0.3911, 0, 0.6624], ["Ca", "2a", 0, 0, 0], ["Ca", "4i", 0.0819, 0, 0.7219], ["Ir", "4i", 0.398, 0, 0.0564]], "relaxed_in": "r²SCAN", "starting_structure": "a calculated one from the Alexandria database"}, "ground_state": {"method": "r²SCAN", "program": "our DFT code", "energy_above_hull_meV_per_atom": 82, "magnetic_order": "none"}, "notes_on_the_results": {"notes": ["By Löwdin's projections, Ir's d orbitals hold 8.38 electrons, and dxy + dx²−y² − (dxz + dyz)/2 − dz² is −0.02, with z along the axis of Vzz. These counts move charge from anions to cations, so they compare only between sites with like neighbours, and to about 0.03 electron. A positive imbalance makes Vzz more positive, but uneven p orbitals, which aren't counted, often outweigh it."]}, "run_times": {"this_property": ["Our DFT code, r²SCAN single point with electric field gradients, 2 runs (9 atoms, 800 eV cutoff): 59 s (648 k-points) and 1.9 min (1,323 k-points) on 16 vCPUs (AMD EPYC).", "Our DFT code, r²SCAN single point (9 atoms, 405 k-points): 16 s on 16 vCPUs (AMD EPYC).", "Together these used 50 vCPU-minutes."]}}